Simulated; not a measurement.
{"formula": "V2As", "space_group": "Cmce", "property": "electric field gradients and quadrupole couplings", "method": {"name": "r²SCAN", "program": "dft", "known_error": "In our tests on 74 crystals, none a known magnet or with a U, 83 quadrupole couplings lay typically 10% from the measured ones, but small ones can be far off, and in four salts with nearly degenerate d orbitals Fe's Mössbauer splittings were mostly 1.6 to 3 times too large."}, "notes": ["The gradients are for atoms at rest. Vzz is the tensor's principal value of largest size. A coupling is the size of eQVzz/h, for the isotope's tabulated quadrupole moment Q (Stone, IAEA, INDC(NDS)-0833, 2021). A site's number counts its element's sites in the structure's order.", "The gradients are those of the magnetic state, whose order, uneven filling of the orbitals or slight distortion can give a site a gradient or an asymmetry that the structure's symmetry forbids. Where it makes a site's atoms differ, the largest is given. An NQR line leaves out the hyperfine field of that order, which would split it.", "The remaining notes are on the crystal's structure and ground state.", "r²SCAN can give a metal moments that are too large, or that the real one lacks, and can choose the wrong order.", "r²SCAN's large moments on V made several metals' volumes over 5% too large in our tests."], "caution": "Some of these results are doubtful; see the notes after them.", "values": {"sites": {"V1": {"Vzz_1e21_V_per_m2": -3.79, "asymmetry": 0.38, "isotope": "51V", "quadrupole_coupling_size_MHz": 4.76, "highest_NQR_line_MHz": 1.01}, "V2": {"Vzz_1e21_V_per_m2": -4.26, "asymmetry": 0.05, "isotope": "51V", "quadrupole_coupling_size_MHz": 5.35, "highest_NQR_line_MHz": 1.15}, "As": {"Vzz_1e21_V_per_m2": -1.49, "asymmetry": 0.27, "Vzz_axis": "along a (towards a neighbouring V)", "isotope": "75As", "quadrupole_coupling_size_MHz": 11.2, "highest_NQR_line_MHz": 5.67}}}, "structure": {"cell": {"a": 13.084, "b": 5.173, "c": 5.182}, "sites": [["V", "8d", 0.1689, 0, 0], ["V", "8f", 0, 0.2168, 0.2175], ["As", "8d", 0.36, 0, 0]], "relaxed_in": "r²SCAN", "starting_structure": "a calculated one from the Open Quantum Materials Database"}, "ground_state": {"method": "r²SCAN", "program": "dft", "energy_above_hull_meV_per_atom": 0, "magnetic_order": "antiferromagnetic"}, "notes_on_the_results": {"notes": ["By Löwdin's projections, As's p orbital along the axis of Vzz holds 1.35 electrons, and the two across it 1.33 each on average. These counts move charge from anions to cations, so they compare only between sites with like neighbours, and to about 0.03 electron. In our tests an imbalance of under 0.2 electron followed the gradient poorly.", "At V1 and V2, a coarser mesh of k-points may change the gradient by up to a quarter, or by 0.04 × 10²¹ V/m² where it is small.", "The remaining notes are on the crystal's structure and ground state.", "The crystal's relaxation began in space group I4/mmm with 6 atoms in the primitive cell, and didn't keep that symmetry.", "Against the structure on which the magnetic orders were first compared, the lowest one's relaxation strains the crystal by up to 1.2% and shifts atoms by up to 0.24 Å."]}, "run_times": {"this_property": ["r²SCAN single point with electric field gradients, 2 runs (12 atoms, spin-polarised): 53 s (480 k-points) and 94 s (1,050 k-points) on 16 vCPUs (AMD EPYC).", "r²SCAN single point (12 atoms, 512 k-points, spin-polarised): 4.0 min on 16 vCPUs (AMD EPYC).", "Together these used 1.7 vCPU-hours."]}}